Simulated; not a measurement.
{"formula": "La3AlSe6", "space_group": "Cmc2_1", "property": "piezoelectric response", "method": {"name": "r²SCAN+rVV10, from the Berry phases and stresses of strained cells, the Born charges and the vibrations at Γ, at 0 K, with the response to a field in r²SCAN", "program": "dft", "known_error": "In our tests of r²SCAN on three crystals like wurtzite, d₃₃ was 2 to 20% from the measured one, and a soft crystal's coefficients, or those whose electrons' and atoms' parts largely cancel, can be much further off."}, "notes": ["The coefficients are the independent ones of one domain, in Voigt's notation, with x along a and y in the plane of a and b. e is for a held strain, and d for a free crystal. Both change sign in the inverted crystal.", "The remaining notes are on the crystal's structure and ground state.", "The gap in r²SCAN+rVV10 is typically 20 to 30% too narrow, by our tests."], "values": {"largest_longitudinal_e_C_per_m2": 0.09, "largest_longitudinal_d_pC_per_N": 1.5, "largest_shear_d_pC_per_N": 3.0, "size_of_hydrostatic_d_pC_per_N": 1.6, "largest_longitudinal_g_mV_m_per_N": 13.0, "largest_thickness_coupling_k2_percent": 0.1, "largest_shear_thickness_coupling_k2_percent": 0.1, "largest_clamped_film_e31f_C_per_m2": 0.13, "largest_harvesting_figure_GPa": 0.14, "e_C_per_m2": {"e15": 0.05, "e24": -0.04, "e31": -0.06, "e32": -0.14, "e33": -0.05}, "d_pC_per_N": {"d15": 3.0, "d24": -2.1, "d31": 0.0, "d32": -1.8, "d33": 0.1}, "elastic_constants_GPa": {"C11": 94.3, "C12": 35.6, "C13": 39.5, "C22": 82.0, "C23": 31.7, "C33": 96.8, "C44": 18.2, "C55": 17.6, "C66": 19.6}}, "structure": {"cell": {"a": 11.627, "b": 14.387, "c": 6.975}, "sites": [["La", "4a", 0, 0.1023, 0], ["La", "8b", 0.1838, 0.3998, 0.0842], ["Al", "4a", 0, 0.3016, 0.6285], ["Se", "4a", 0, 0.2821, 0.2888], ["Se", "4a", 0, 0.4577, 0.7604], ["Se", "8b", 0.1613, 0.0272, 0.2925], ["Se", "8b", 0.163, 0.2379, 0.79]], "relaxed_in": "r²SCAN+rVV10", "starting_structure": "a calculated one from the Alexandria database"}, "ground_state": {"method": "r²SCAN+rVV10", "program": "dft", "energy_above_hull_meV_per_atom": 24, "magnetic_order": "none"}, "notes_on_the_results": {"notes": ["The longitudinal e is largest in size along (x, y, z) = (0.00, 0.76, 0.65), at −0.09 C/m². Of that, −0.06 comes from the electrons with the atoms held, and −0.03 from the atoms' shifts.", "A plate's most nearly longitudinal thickness vibration has a coupling k² of up to 0.1%, with the plate's normal along (x, y, z) = (0.00, 0.79, 0.62). Along it, the static permittivity with the cell held is 12.7, and the stiffness against stretching is 78 GPa. A shear thickness vibration's k² is up to 0.1%, with the normal along a. Its motion is along (x, y, z) = (0.00, 0.00, 1.00), with an e of 0.05 C/m² in size and a stiffness at zero field of 17.6 GPa. The static permittivity along that normal is 13.6.", "In a film that its substrate holds in the plane, the transverse coefficient e₃₁,f, which is the charge on its faces for a stretch in the plane, is up to 0.13 C/m² in size, with the film's normal along c. With that normal, e₃₁,f is −0.13 C/m² for a stretch along (x, y, z) = (0.00, 1.00, 0.00), against −0.04 for one across that. Of the −0.13, −0.21 comes from the electrons with the atoms held, and +0.08 from the atoms' shifts, to which the vibration at 143 cm⁻¹ (68% Se and 31% La, by kinetic energy) gives +0.34. The harvesting figure e₃₁,f²/ε is up to 0.14 GPa, with the normal along c, where the film's relative permittivity is 13.0.", "In size, the largest longitudinal d is 1.5 pC/N, along (x, y, z) = (0.00, 0.82, 0.57). The largest voltage coefficient g of a plate with electrodes on its faces, which is d over the free crystal's permittivity, both along its normal, is 13.0 mV m/N, along (x, y, z) = (0.00, 0.83, 0.56). The largest shear coefficient of any cut is 3.0 pC/N in size, with the field along a, and the shear in a plane that contains the field. The hydrostatic coefficient, which is the polarisation that an equal pressure on all sides gives, is 1.6 pC/N in size. For a field along the polar axis, in whichever sense gives the larger result, the least of the three principal strain coefficients is −0.1 pC/N. That is no further from zero than its error of 0.8 pC/N, so its sign isn't settled."]}, "run_times": {"this_property": ["r²SCAN+rVV10 finite-difference Γ-point phonons with their ground state (20 atoms, 32 k-points): 9.8 min on 16 vCPUs (Intel Xeon).", "r²SCAN DFPT permittivity and Born charges with their ground state (20 atoms, 32 k-points, further k-points of its own for the field's response): 35 s on 16 vCPUs (Intel Xeon).", "r²SCAN+rVV10 single point with Berry-phase polarisation (20 atoms, 36 k-points): 54 s on 4 vCPUs (Intel Xeon).", "r²SCAN+rVV10 single point with Berry-phase polarisation, 6 runs (20 atoms, 36 k-points): 8 to 25 s each on 16 vCPUs, summing to 91 s.", "Together these used 3.2 vCPU-hours."]}}